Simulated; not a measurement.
{"formula": "Zn2PtBr8", "space_group": "C2/m", "property": "relaxed structure and formation energy", "method": {"name": "r²SCAN+rVV10", "program": "dft", "known_error": "On crystals of molecules or chains in our tests, it missed measured formation enthalpies by 0.07 eV per atom and volumes by 3% on average. Its competing phases and elements may have used any of our builds. Put on one zero, their energies agreed within 0.13 meV per atom in nine of ten, but about one magnetic run in fifty ended in another state."}, "notes": ["The values with spin–orbit coupling rest on a further run, with no atom moved. All the others leave it out.", "The hull is built from a list of measured and predicted phases of these elements, in the same method. Most of those were relaxed by a learned potential and then loosely by DFT, which in a few left the potential's cell as it was.", "In our tests the cohesive energies of 22 transition metals missed by 0.4 eV per atom on average, and a compound carries its elements' errors in proportion.", "A label such as Br1 counts that element's sites, in the structure's order.", "The formation energy is relative to hcp Zn, fcc Pt and solid Br₂.", "Our list of phases has no other structure of this formula, so none was compared.", "In our tests on compounds of Rh, Ir, Pd, Pt or Au with oxygen or a halogen, the gap in r²SCAN+rVV10 was typically 30 to 50% narrower than HSE06's, which may itself be too wide.", "With spin–orbit coupling a gap in r²SCAN+rVV10 is usually too narrow, so it needn't be nearer the real one than the gap without."], "values": {"formation_energy_eV_per_atom": -0.666, "energy_above_hull_meV_per_atom": 30, "cohesive_energy_eV_per_atom": 2.61, "band_gap_eV": 1.6, "gap_is_direct": false, "least_direct_gap_eV": 1.69, "density_g_per_cm3": 5.09, "volume_Å3_per_atom": 28.62, "magnetic_order": "none", "formation_energy_with_spin_orbit_eV_per_atom": -0.662, "band_gap_with_spin_orbit_eV": 1.5, "least_direct_gap_with_spin_orbit_eV": 1.61, "dimensions_of_bonding": 1, "is_polar": false, "nearest_neighbours_Å": {"Zn–Br": 2.32, "Pt–Br": 2.49}, "neighbours": {"Zn": "4 Br (1 at 2.32, 1 at 2.44 and 2 at 2.47 Å) [ZnBr₄ tetrahedron, angles 90 to 119°]", "Pt": "6 Br (2 at 2.49 and 4 at 2.50 Å) [PtBr₆ octahedron]", "Br1": "1 Zn at 2.44 Å and 1 Pt at 2.49 Å (Zn–Br–Pt 118°)", "Br2": "1 Zn at 2.32 Å", "Br3": "1 Zn at 2.47 Å and 1 Pt at 2.50 Å (Zn–Br–Pt 90°)"}, "shortest_distances_of_other_pairs_Å": {"Zn–Pt": 3.5}, "lowest_mixture_of_other_formulas": [{"formula": "ZnBr2", "space_group": "I4_1/acd", "share_of_atoms": 0.545, "formation_energy_eV_per_atom": -1.011, "structure_is_from": "the Materials Project"}, {"formula": "PtBr4", "space_group": "Pbca", "share_of_atoms": 0.455, "formation_energy_eV_per_atom": -0.318, "structure_is_by_analogy": true}], "energy_above_that_mixture_meV_per_atom": 30}, "structure": {"cell": {"a": 13.454, "b": 7.391, "c": 6.334, "beta": 91.14}, "sites": [["Zn", "4i", 0.1636, 0, 0.4372], ["Pt", "2a", 0, 0, 0], ["Br", "4i", 0.1636, 0, 0.8217], ["Br", "4i", 0.3326, 0, 0.3703], ["Br", "8j", 0.0682, 0.2355, 0.2453]], "relaxed_in": "r²SCAN+rVV10", "before_relaxation": {"source": "a calculated one from the Alexandria database", "space_group": "C2/m", "cell": {"a": 13.977, "b": 8.151, "c": 6.493, "beta": 93.24}, "sites": [["Zn", "4i", 0.1638, 0, 0.4414], ["Pt", "2a", 0, 0, 0], ["Br", "4i", 0.1562, 0, 0.8231], ["Br", "4i", 0.3308, 0, 0.4191], ["Br", "8j", 0.0706, 0.2152, 0.2438]]}}, "notes_on_the_results": {"notes": ["DFT reaches this structure both by itself and after a learned potential has taken the relaxation's first steps. No distortion of lower symmetry was looked for, except any that an order of spins or orbitals brings, so the crystal may be unstable against one.", "Through its 4 Br, Zn shares an edge with 1 Pt, and a corner with 1 Pt. Through its 6 Br, Pt shares edges with 2 Zn, and corners with 2 Zn.", "The strongest bonds, judged by their lengths, form chains, and the shortest contact between those is Br–Br at 3.38 Å.", "No moments survive from a start with parallel spins.", "The band gap is indirect, from a point near k = (0.13, 0, 0.12) to the zone-boundary point k = (1, 0, 0). The least direct gap lies at a point near k = (0.69, 0, −0.14). Here k is in the reciprocal axes of the conventional cell."]}, "run_times": {"relaxation_and_ground_state": ["The learned potential PET-MAD, first guess at the structure, which DFT may not use (11 atoms): 11 s on 4 vCPUs (Intel Xeon).", "r²SCAN+rVV10 single point, 3 runs (11 atoms): from 6 s (24 k-points) to 18 s (30 k-points, spin-polarised) on 4 vCPUs (Intel Xeon), summing to 40 s.", "r²SCAN+rVV10 relaxation, 3 runs (11 atoms): from 8 s (30 k-points, 8 steps) to 14 s (120 k-points, 2 steps) on 16 vCPUs, summing to 31 s.", "r²SCAN+rVV10 relaxation (11 atoms, 24 k-points, 5 steps): 23 s on 4 vCPUs (Intel Xeon).", "r²SCAN+rVV10 single point with band energies, 2 runs (11 atoms, 30 k-points): 6 s (bands at 40 k-points) and 8 s (bands at 78 k-points) on 16 vCPUs (Intel Xeon).", "r²SCAN+rVV10 single point with band energies, 2 runs (11 atoms, 30 k-points, bands at 15 k-points): 13 to 14 s each on 4 vCPUs (Intel Xeon).", "r²SCAN+rVV10+SOC single point with band energies, 2 runs (11 atoms, 24 k-points): 12 s (bands at 14 k-points) and 17 s (with a search for the band edges over many further k-points) on 16 vCPUs (Intel Xeon).", "Together these used 26 vCPU-minutes."]}}